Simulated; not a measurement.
{"material": "amorphous SiO₂/largely crystalline HfO₂ with an oxide layer of Ca, at 3.6×10¹⁴ cations/cm²", "family": "thinner and thicker dipole layers between amorphous silica and largely crystalline hafnia", "design": {"dopant": "Ca", "codopant": null, "share": 50, "cations": 4}, "added_cations_1e14_per_cm2": {"Ca": 3.63}, "method": "Learned potentials made this structure. NEP89 quenched the two films, and PET-MAD relaxed them, and then, with every mass set to 25 u, melted the middle of the stack at 5000 K, held it at 3200 K for 4.5 ps, cooled it to 1400 K in 9 ps and then to 100 K, and relaxed it. r²SCAN at 500 eV (PAW, Γ point, dipole correction) then relaxed it for up to 12 steps, towards 0.12 eV/Å. Atoms tagged 0 stayed where the potentials put them, and those tagged 2 moved as one body. The undoped stacks' and crystalline oxides' values were calculated beforehand in the DFT code, with the same PAW files. A threshold shift is the vacuum step of a blank, which is the same stack with a layer of HfO₂, less this stack's. The blank's layer has as many cations as this one. What HSE06 adds to the blank is taken from a blank with eight. No cell was tested for whether bonds still join the silica to the hafnia.", "check_against_measurements": "At this dose the method failed its check. With La, Al and Y, mean shifts from the blank were 0.165 V off, where predicting no shift gives 0.166, though the three came out in the measured order. From the stack with no layer, which wasn't the check's zero, they were 0.05 V off. The measured values were interpolated or scaled from other doses, and the other elements and quantities are unchecked at this one. No measured shift was compared for Ca.", "limits": "There is no silicon channel, gate metal or fixed charge, and the layer was put at the interface by hand. The potentials have no explicit long-range electrostatics. PET-MAD's energies favour large dipoles more than r²SCAN's do, so it probably exaggerates differences between layers. The slab's free faces can set its gap. The melt's height is fixed by an assumed volume for each oxide, which the added thickness mostly repeats.", "note": "This is one small glass. Its step scatters from glass to glass by 0.6 to 1.2 V, depending on the layer, so only the mean of many is a prediction. A state's shares are as the DFT code divides it among the atoms, and another division would give other shares.", "zero_of_the_shifts": "The blank only adds HfO₂ to HfO₂, which should shift nothing, yet its vacuum step lies 0.21 ± 0.05 V from that of the stack with no layer, for an unknown cause. So the zero of these shifts is unsure by about that much, and those from the blank were mostly more negative than the measured ones.", "threshold_shift_of_all_cells_V": {"mean": -0.455, "standard_error": 0.08, "cells": 128, "mean_from_the_stack_with_no_layer": -0.241}, "r2SCAN": {"vacuum_step_hafnia_less_silica_eV": -0.496, "slab_gap_eV": 3.978, "highest_filled_state_shares": {"Si": 0.0, "O": 0.95, "Hf": 0.04, "Ca": 0.01}, "lowest_empty_state_shares": {"Si": 0.23, "O": 0.66, "Hf": 0.05, "Ca": 0.06}, "threshold_shift_V": -0.905, "largest_force_left_eV_per_angstrom": 0.472, "dopants": {"Ca": {"effective_coordination_number": 4.39, "oxygen_bond_angstrom": 2.3, "share_of_its_oxygens_on_Si": 0.5, "share_of_its_oxygens_on_Hf": 0.72}}, "Si_O_Si_bridges": 45, "oxygens_on_one_Si": 6, "O_O_bonds": 0}, "structure_from_the_learned_potentials": {"cell_angstrom": [10.5, 10.5, 27.0], "elements": "Si O O Si Si Si Si O O Si Si O Si O O O O O O Si O O Si O O O O Si O Si O Si O O O O O O Si O O O Si O Si O Si Si O Si O Si Si O O Si O O O O O O O Si O Si O O O O O O O O O Hf Hf Hf O O O Hf O Hf O Hf O Hf Hf Hf O O O Hf O O Hf Hf O O Hf Hf O O O Hf O O Hf O O Hf O O O O O Hf Hf O O Hf O O Hf O O Hf Hf O O O O O O O O O O O Hf O O O O O Ca O Ca O Ca Ca", "tags": "00011000001101010111011001100101111101110100111110001101111001001010101012121222221222212211211211212121112211121121212211221222211121121121112211111111", "positions_angstrom": [[0.76, 0.581, 5.72], [4.452, 4.374, 7.886], [8.65, 3.185, 6.609], [3.66, 5.418, 11.435], [9.211, 4.626, 10.364], [4.683, 7.5, 6.419], [5.706, 1.906, 5.812], [0.191, 9.733, 6.426], [2.17, 0.05, 5.067], [8.631, 1.666, 6.02], [7.367, 7.081, 10.538], [7.019, 8.683, 10.914], [9.533, 9.768, 7.569], [0.518, 4.814, 14.159], [4.379, 6.017, 5.806], [10.331, 4.4, 11.557], [1.183, 1.844, 6.645], [1.834, 0.004, 10.772], [8.139, 3.406, 10.588], [7.682, 2.333, 11.748], [5.341, 3.475, 5.548], [4.62, 10.106, 11.335], [6.272, 5.037, 12.688], [3.704, 10.429, 7.322], [3.813, 7.754, 7.775], [3.139, 1.806, 12.097], [8.807, 6.239, 10.543], [9.352, 4.511, 7.212], [2.787, 3.875, 5.909], [0.735, 5.276, 12.639], [4.206, 8.718, 5.429], [7.331, 7.367, 14.358], [10.287, 9.838, 9.042], [6.872, 5.761, 14.038], [6.866, 1.012, 11.163], [5.832, 10.184, 9.069], [7.197, 1.58, 5.269], [0.326, 6.799, 12.463], [3.184, 4.4, 8.884], [6.54, 6.079, 11.483], [8.646, 0.603, 7.262], [3.833, 6.836, 10.562], [1.56, 3.396, 6.856], [2.054, 3.38, 8.402], [3.026, 7.238, 9.143], [2.252, 5.275, 12.154], [10.087, 8.098, 12.961], [3.368, 0.663, 10.994], [1.8, 8.211, 9.586], [7.62, 7.162, 7.568], [9.89, 1.242, 5.026], [4.726, 0.668, 8.352], [6.14, 10.101, 10.674], [3.786, 4.215, 10.36], [8.622, 8.436, 7.565], [0.817, 9.345, 10.2], [6.935, 6.908, 9.0], [3.828, 1.298, 9.547], [4.654, 5.133, 12.696], [9.582, 4.357, 8.809], [0.354, 4.46, 6.577], [10.354, 9.044, 11.547], [4.675, 0.869, 5.092], [4.265, 4.461, 6.261], [8.907, 1.775, 12.619], [3.661, 10.243, 5.697], [2.385, 5.814, 8.738], [8.454, 5.859, 6.984], [0.233, 8.886, 14.188], [5.608, 1.663, 7.429], [6.833, 3.497, 12.675], [6.298, 7.531, 6.681], [2.298, 5.25, 17.883], [6.542, 1.617, 21.971], [7.624, 8.511, 18.141], [5.104, 1.616, 20.446], [5.803, 1.602, 16.315], [10.36, 5.112, 20.441], [6.217, 10.365, 20.159], [8.987, 5.11, 21.91], [3.691, 6.872, 19.966], [10.354, 1.616, 20.442], [10.181, 5.136, 18.254], [5.102, 8.617, 20.451], [3.689, 10.369, 19.963], [7.69, 10.364, 21.543], [8.949, 3.356, 19.958], [3.514, 6.898, 17.796], [7.692, 6.864, 21.544], [7.693, 3.361, 21.541], [2.089, 3.369, 16.269], [1.017, 1.786, 14.477], [3.731, 8.621, 21.923], [0.969, 5.176, 16.365], [4.756, 5.155, 18.342], [8.943, 6.866, 19.959], [3.408, 10.354, 17.848], [8.829, 10.243, 17.853], [1.29, 8.616, 21.97], [4.878, 7.09, 16.329], [2.44, 6.866, 21.548], [8.774, 3.534, 17.839], [6.226, 3.364, 20.15], [9.828, 1.63, 18.241], [10.104, 10.391, 16.343], [3.452, 3.455, 17.83], [0.976, 3.364, 20.15], [6.548, 5.112, 21.971], [0.892, 1.639, 16.578], [4.699, 10.095, 16.283], [6.138, 8.436, 14.404], [2.442, 3.364, 21.545], [2.122, 10.456, 16.168], [2.294, 8.61, 17.927], [0.969, 6.866, 20.157], [4.876, 1.521, 18.216], [0.967, 10.367, 20.157], [8.827, 6.851, 17.801], [2.438, 10.367, 21.547], [8.983, 8.616, 21.914], [10.212, 6.858, 16.313], [6.155, 8.7, 16.729], [3.733, 1.616, 21.92], [3.698, 3.362, 19.962], [3.088, 1.333, 14.045], [6.218, 6.867, 20.16], [1.296, 5.113, 21.971], [10.354, 8.617, 20.443], [5.109, 5.113, 20.447], [2.202, 7.018, 15.913], [7.67, 7.254, 15.953], [10.159, 8.619, 18.218], [8.939, 10.367, 19.957], [4.985, 1.494, 14.517], [4.74, 3.352, 16.356], [6.543, 8.615, 21.974], [10.092, 3.464, 16.329], [7.22, 0.074, 16.701], [1.29, 1.619, 21.972], [7.67, 5.222, 17.868], [0.852, 8.638, 16.39], [7.433, 2.839, 16.499], [3.736, 5.115, 21.916], [8.983, 1.611, 21.916], [4.855, 8.646, 18.369], [8.515, 7.746, 13.291], [3.83, 8.451, 14.575], [2.271, 1.617, 18.098], [6.058, 5.098, 16.393], [2.762, 10.062, 13.513], [9.471, 3.17, 14.247], [0.381, 0.387, 12.921]]}, "structure_after_r2SCAN": {"cell_angstrom": [10.5, 10.5, 27.0], "elements": "Si O O Si Si Si Si O O Si Si O Si O O O O O O Si O O Si O O O O Si O Si O Si O O O O O O Si O O O Si O Si O Si Si O Si O Si Si O O Si O O O O O O O Si O Si O O O O O O O O O Hf Hf Hf O O O Hf O Hf O Hf O Hf Hf Hf O O O Hf O O Hf Hf O O Hf Hf O O O Hf O O Hf O O Hf O O O O O Hf Hf O O Hf O O Hf O O Hf Hf O O O O O O O O O O O Hf O O O O O Ca O Ca O Ca Ca", "tags": "00011000001101010111011001100101111101110100111110001101111001001010101012121222221222212211211211212121112211121121212211221222211121121121112211111111", "positions_angstrom": [[0.76, 0.581, 5.72], [4.452, 4.374, 7.886], [8.65, 3.185, 6.609], [3.564, 5.451, 11.435], [9.15, 4.691, 10.323], [4.683, 7.5, 6.419], [5.706, 1.906, 5.812], [0.191, 9.733, 6.426], [2.17, 0.05, 5.067], [8.631, 1.666, 6.02], [7.346, 7.145, 10.492], [7.065, 8.742, 10.849], [9.533, 9.768, 7.569], [0.227, 5.05, 14.05], [4.379, 6.017, 5.806], [10.282, 4.514, 11.487], [1.183, 1.844, 6.645], [1.901, -0.042, 10.597], [8.044, 3.505, 10.528], [7.587, 2.424, 11.683], [5.341, 3.475, 5.548], [4.648, 10.074, 11.259], [6.22, 5.141, 12.598], [3.704, 10.429, 7.322], [3.813, 7.754, 7.775], [2.995, 1.591, 12.162], [8.77, 6.303, 10.497], [9.352, 4.511, 7.212], [2.787, 3.875, 5.909], [0.647, 5.413, 12.564], [4.206, 8.718, 5.429], [7.355, 7.506, 14.128], [10.282, 9.932, 8.994], [6.952, 5.854, 13.875], [6.845, 1.073, 11.096], [5.854, 10.182, 9.017], [7.197, 1.58, 5.269], [0.469, 6.988, 12.298], [3.182, 4.403, 8.878], [6.444, 6.152, 11.372], [8.646, 0.603, 7.262], [3.699, 6.87, 10.573], [1.56, 3.396, 6.856], [2.054, 3.38, 8.402], [2.971, 7.242, 9.105], [2.206, 5.234, 12.221], [10.143, 8.26, 12.798], [3.387, 0.62, 10.966], [1.697, 8.177, 9.446], [7.62, 7.162, 7.568], [9.89, 1.242, 5.026], [4.726, 0.668, 8.352], [6.155, 10.133, 10.624], [3.741, 4.245, 10.376], [8.622, 8.436, 7.565], [0.819, 9.37, 10.097], [6.897, 6.921, 8.971], [3.881, 1.34, 9.558], [4.612, 5.29, 12.68], [9.582, 4.357, 8.809], [0.354, 4.46, 6.577], [10.309, 9.183, 11.4], [4.675, 0.869, 5.092], [4.265, 4.461, 6.261], [8.825, 1.987, 12.596], [3.661, 10.243, 5.697], [2.375, 5.805, 8.694], [8.454, 5.859, 6.984], [0.229, 9.151, 13.978], [5.608, 1.663, 7.429], [6.745, 3.607, 12.597], [6.298, 7.531, 6.681], [2.264, 5.528, 17.694], [6.51, 1.904, 21.69], [7.565, 8.808, 17.812], [5.072, 1.903, 20.164], [5.807, 1.913, 16.004], [10.328, 5.399, 20.16], [6.184, 10.652, 19.878], [8.955, 5.397, 21.628], [3.658, 7.159, 19.685], [10.322, 1.903, 20.161], [10.147, 5.38, 17.967], [5.07, 8.904, 20.17], [3.656, 10.656, 19.682], [7.658, 10.652, 21.262], [8.917, 3.643, 19.677], [3.475, 7.152, 17.528], [7.66, 7.151, 21.263], [7.661, 3.648, 21.26], [2.021, 3.691, 16.055], [1.214, 1.845, 14.27], [3.699, 8.908, 21.642], [0.907, 5.431, 16.161], [4.732, 5.433, 18.067], [8.91, 7.153, 19.678], [3.412, 10.638, 17.593], [8.809, 10.526, 17.567], [1.258, 8.904, 21.689], [4.855, 7.329, 16.054], [2.408, 7.153, 21.267], [8.753, 3.803, 17.584], [6.193, 3.651, 19.869], [9.765, 1.902, 17.976], [10.115, 10.649, 16.083], [3.411, 3.729, 17.563], [0.944, 3.651, 19.869], [6.516, 5.399, 21.69], [0.884, 1.94, 16.267], [4.666, 10.475, 15.987], [6.13, 8.515, 14.038], [2.409, 3.651, 21.264], [2.146, 10.718, 15.92], [2.28, 8.869, 17.636], [0.937, 7.153, 19.876], [4.872, 1.808, 17.952], [0.935, 10.654, 19.876], [8.781, 7.158, 17.541], [2.405, 10.654, 21.266], [8.951, 8.903, 21.633], [10.186, 7.17, 16.077], [6.094, 9.009, 16.397], [3.7, 1.904, 21.639], [3.666, 3.65, 19.681], [3.235, 0.906, 14.124], [6.185, 7.154, 19.879], [1.264, 5.4, 21.69], [10.322, 8.904, 20.162], [5.076, 5.4, 20.166], [2.176, 7.161, 15.658], [7.63, 7.48, 15.718], [10.119, 8.906, 17.958], [8.907, 10.654, 19.676], [5.091, 1.718, 14.202], [4.694, 3.623, 16.075], [6.511, 8.902, 21.692], [10.045, 3.667, 16.072], [7.212, 0.37, 16.385], [1.258, 1.906, 21.691], [7.66, 5.497, 17.648], [0.853, 8.901, 16.119], [7.433, 3.211, 16.095], [3.704, 5.402, 21.634], [8.95, 1.898, 21.635], [4.84, 8.948, 18.05], [8.589, 7.803, 13.104], [3.843, 7.797, 14.051], [2.258, 1.887, 17.807], [6.039, 5.346, 16.218], [3.037, 9.659, 13.481], [8.912, 3.58, 14.209], [0.311, 0.803, 12.643]]}, "run_times": ["melt and quench of 2 cells with the learned potential PET-MAD, 64 runs (152 atoms): 1,801 to 5,402 s each on 4 vCPUs (AMD EPYC, Intel Xeon).", "r²SCAN relaxation, 128 runs (152 atoms): 85 to 883 s each on 16 vCPUs (AMD EPYC, Intel Xeon).", "HSE06 single point, 4 runs (152 atoms): 352 to 643 s each on 16 vCPUs (AMD EPYC, Intel Xeon)."]}